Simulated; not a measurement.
{"formula": "Pd", "space_group": "P6_3/mmc", "property": "electric field gradients and quadrupole couplings", "method": {"name": "r²SCAN", "program": "our DFT code", "known_error": "In our tests on 74 crystals, none a known magnet or with a U, 83 quadrupole couplings lay typically 10% from the measured ones, but small ones can be far off, and in four salts with nearly degenerate d orbitals Fe's Mössbauer splittings were mostly 1.6 to 3 times too large."}, "notes": ["The gradients are for atoms at rest. Vzz is the tensor's principal value of largest size. A coupling is the size of eQVzz/h, for the isotope's tabulated quadrupole moment Q (Stone, IAEA, INDC(NDS)-0833, 2021).", "The gradient at Pd is what is left of large parts that cancel. In our repeats of gradients over 0.3 × 10²¹ V/m² that passed our other checks, our DFT code's and VASP's sizes differed by over a quarter at 3 of 36 sites of Pd and 12 of 55 of Pt.", "The gradients are those of the magnetic state, whose order, uneven filling of the orbitals or slight distortion can give a site a gradient or an asymmetry that the structure's symmetry forbids. Where it makes a site's atoms differ, the largest is given. An NQR line leaves out the hyperfine field of that order, which would split it."], "caution": "The crystal's structure or ground state is in some doubt; see the notes after the results.", "values": {"sites": {"Pd": {"Vzz_1e21_V_per_m2": -1.84, "asymmetry": 0.01, "Vzz_axis": "along c", "isotope": "105Pd", "quadrupole_coupling_size_MHz": 29.3, "highest_NQR_line_MHz": 8.79}}}, "structure": {"cell": {"a": 2.749, "c": 4.594}, "sites": [["Pd", "2c", "1/3", "2/3", 0.25]], "relaxed_in": "r²SCAN", "starting_structure": "a calculated one from the Open Quantum Materials Database"}, "ground_state": {"method": "r²SCAN", "program": "our DFT code", "energy_above_hull_meV_per_atom": 33, "magnetic_order": "ferromagnetic"}, "notes_on_the_results": {"notes": ["By Löwdin's projections, Pd's d orbitals hold 9.27 electrons, and dxy + dx²−y² − (dxz + dyz)/2 − dz² is −0.05, with z along the axis of Vzz. These counts move charge from anions to cations, so they compare only between sites with like neighbours, and to about 0.03 electron. A positive imbalance makes Vzz more positive, but uneven p orbitals, which aren't counted, often outweigh it.", "The remaining notes are on the crystal's structure and ground state.", "The crystal's relaxation began in space group Cmcm with 2 atoms in the primitive cell, and ended within 0.03 Å of the higher symmetry of space group P6_3/mmc.", "Another structure of this formula, a measured one (COD 9008478) in space group Fm-3m, lies 33 meV per atom below the crystal.", "DFT often gives a metal weak moments that the real one lacks, so this one's may not be real."]}, "run_times": {"this_property": ["Our DFT code, r²SCAN single point with electric field gradients, 2 runs (2 atoms, spin-polarised): 27 s (13,552 k-points) and 64 s (34,560 k-points) on 16 vCPUs (AMD EPYC).", "Our DFT code, r²SCAN single point (2 atoms, 6,912 k-points, spin-polarised): 63 s on 4 vCPUs (AMD EPYC).", "Together these used 28 vCPU-minutes."]}}